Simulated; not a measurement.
{"formula": "Ru3Be17", "space_group": "Im-3", "property": "relaxed structure and formation energy", "method": {"name": "r²SCAN", "program": "dft", "known_error": "On alloys and other crystals with few anions or none in our tests, it missed measured formation enthalpies by 0.05 eV per atom and volumes by 1.5% on average. Its competing phases and elements may have used any of our builds. Put on one zero, their energies agreed within 0.13 meV per atom in nine of ten, but about one magnetic run in fifty ended in another state."}, "notes": ["A learned potential took the relaxation's first steps, and DFT finished it. No distortion of lower symmetry was looked for, except any that an order of spins or orbitals brings, so the crystal may be unstable against one.", "The hull is built from a list of measured and predicted phases of these elements, in the same method. Most of those were relaxed by a learned potential and then loosely by DFT, which in a few left the potential's cell as it was.", "In our tests the cohesive energies of 22 transition metals missed by 0.4 eV per atom on average, and a compound carries its elements' errors in proportion.", "The states at the Fermi level are averaged over about 0.1 eV.", "A label such as Be1 counts that element's sites, in the structure's order.", "The formation energy is relative to hcp Ru and hcp Be.", "Our list of phases has no other structure of this formula, so none was compared."], "structure": {"cell": {"a": 11.293}, "sites": [["Ru", "24g", 0, 0.1882, 0.3013], ["Be", "12d", 0.4024, 0, 0], ["Be", "12e", 0.1949, 0, 0.5], ["Be", "16f", 0.1654, 0.1654, 0.1654], ["Be", "24g", 0, 0.2316, 0.0938], ["Be", "24g", 0, 0.4046, 0.3491], ["Be", "48h", 0.1138, 0.3418, 0.2012]], "relaxed_in": "r²SCAN", "before_relaxation": {"source": "a calculated one from the Materials Project", "space_group": "Im-3", "cell": {"a": 11.271}, "sites": [["Ru", "24g", 0, 0.1884, 0.3016], ["Be", "12d", 0.4027, 0, 0], ["Be", "12e", 0.1937, 0, 0.5], ["Be", "16f", 0.1656, 0.1656, 0.1656], ["Be", "24g", 0, 0.2304, 0.0934], ["Be", "24g", 0, 0.4048, 0.3484], ["Be", "48h", 0.1142, 0.3413, 0.2014]]}}, "values": {"formation_energy_eV_per_atom": -0.29, "energy_above_hull_meV_per_atom": 0, "cohesive_energy_eV_per_atom": 4.46, "band_gap_eV": 0.0, "states_at_fermi_level_per_eV_per_atom": 0.14, "unenhanced_sommerfeld_coefficient_mJ_per_K2_per_mol_of_atoms": 0.34, "density_g_per_cm3": 4.21, "volume_Å3_per_atom": 9.0, "magnetic_order": "none", "dimensions_of_bonding": 3, "is_polar": false, "nearest_neighbours_Å": {"Be–Be": 2.04, "Ru–Be": 2.38}, "neighbours": {"Ru": "16 Be at 2.38 to 2.60 Å", "Be1": "13 Be at 2.20 to 2.70 Å and 2 Ru at 2.41 Å", "Be2": "10 Be at 2.04 to 2.46 Å and 2 Ru at 2.60 Å [icosahedron]", "Be3 and Be4": "6 Be at 2.11 to 2.20 Å and 3 Ru at 2.39 to 2.50 Å", "Be5": "9 Be at 2.04 to 2.30 Å and 3 Ru (1 at 2.50 and 2 at 2.52 Å) [distorted icosahedron]", "Be6": "9 Be (7 at 2.11 to 2.22 and 2 at 2.57 to 2.70 Å) and 3 Ru (1 at 2.38, 1 at 2.44 and 1 at 2.46 Å)"}, "lowest_mixture_of_other_formulas": [{"formula": "RuBe12", "space_group": "I4/mmm", "share_of_atoms": 0.578, "formation_energy_eV_per_atom": -0.147, "structure_is_by_analogy": true}, {"formula": "RuBe3", "space_group": "Pmmn", "share_of_atoms": 0.422, "formation_energy_eV_per_atom": -0.4, "structure_is_from": "Alexandria"}], "energy_above_that_mixture_meV_per_atom": -36}, "measured": ["Measured: density 4.158 g/cm³ (X-ray density)."], "notes_on_the_results": {"notes": ["The relaxed crystal is itself among the listed phases, one from the Materials Project, and the Materials Project or the COD lists a sample in its space group.", "No moments survive from a start with parallel spins."]}, "run_times": {"relaxation_and_ground_state": ["The learned potential PET-MAD, first guess at the structure, which DFT may not use (80 atoms): 15 s on 4 vCPUs (AMD EPYC).", "r²SCAN single point, 4 runs (80 atoms): from 12 s (5×5×5 k-mesh) to 18 s (4×4×4 k-mesh, spin-polarised, light settings) on 16 vCPUs (AMD EPYC), summing to 57 s.", "r²SCAN relaxation (80 atoms, 4×4×4 k-mesh, 5 steps): 21 s on 16 vCPUs (AMD EPYC).", "r²SCAN single point with band energies (80 atoms, 4×4×4 k-mesh, bands at 38 k-points): 28 s on 16 vCPUs (AMD EPYC).", "Together these used 29 vCPU-minutes."]}}